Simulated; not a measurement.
{"formula": "KNaCoO3", "space_group": "C2/c", "property": "electric field gradients and quadrupole couplings", "method": {"name": "r²SCAN+U (U = 2.3 eV on Co)", "program": "dft", "known_error": "In our tests on 74 crystals, none a known magnet or with a U, 83 quadrupole couplings lay typically 10% from the measured ones, but small ones can be far off, and in four salts with nearly degenerate d orbitals Fe's Mössbauer splittings were mostly 1.6 to 3 times too large."}, "notes": ["The gradients are for atoms at rest. Vzz is the tensor's principal value of largest size. A coupling is the size of eQVzz/h, for the isotope's tabulated quadrupole moment Q (Stone, IAEA, INDC(NDS)-0833, 2021). A site's number counts its element's sites in the structure's order.", "The gradients are those of the magnetic state, whose order, uneven filling of the orbitals or slight distortion can give a site a gradient or an asymmetry that the structure's symmetry forbids. Where it makes a site's atoms differ, the largest is given. An NQR line leaves out the hyperfine field of that order, which would split it.", "The remaining notes are on the crystal's structure and ground state.", "In our tests on oxides, the gap in r²SCAN with a U missed measured ones by 0.5 eV on average, and was about as often too wide as too narrow.", "r²SCAN+U can choose the wrong magnetic order, or give one to a crystal that really has none."], "caution": "Some of these results are doubtful; see the notes after them.", "values": {"sites": {"K": {"Vzz_1e21_V_per_m2": 2.04, "asymmetry": 0.64, "isotope": "39K", "quadrupole_coupling_size_MHz": 2.98, "highest_NQR_line_MHz": 1.59}, "Na": {"Vzz_1e21_V_per_m2": 0.8, "asymmetry": 0.95, "Vzz_axis": "at 90° to its shortest bond (to O)", "isotope": "23Na", "quadrupole_coupling_size_MHz": 2.02, "highest_NQR_line_MHz": 1.15}, "Co": {"Vzz_1e21_V_per_m2": 10.9, "asymmetry": 0.88, "isotope": "59Co", "quadrupole_coupling_size_MHz": 110, "highest_NQR_line_MHz": 21.7}, "O1": {"Vzz_1e21_V_per_m2": 6.85, "asymmetry": 0.36, "isotope": "17O", "quadrupole_coupling_size_MHz": 4.24, "highest_NQR_line_MHz": 1.24}, "O2": {"Vzz_1e21_V_per_m2": -6.84, "asymmetry": 0.9, "isotope": "17O", "quadrupole_coupling_size_MHz": 4.24, "highest_NQR_line_MHz": 1.14}}}, "structure": {"cell": {"a": 5.596, "b": 10.947, "c": 5.274, "beta": 98.64}, "sites": [["K", "4e", 0, 0.2444, 0.25], ["Na", "4e", 0, 0.9224, 0.25], ["Co", "4e", 0, 0.5558, 0.25], ["O", "4e", 0, 0.7138, 0.25], ["O", "8f", 0.2076, 0.4629, 0.5036]], "relaxed_in": "r²SCAN+U (U = 2.3 eV on Co)", "starting_structure": "a calculated one from the Alexandria database"}, "ground_state": {"method": "r²SCAN+U", "program": "dft", "energy_above_hull_meV_per_atom": 31, "magnetic_order": "antiferromagnetic"}, "notes_on_the_results": {"notes": ["Where the asymmetry is near 1, Vzz's sign and axis say little.", "The remaining notes are on the crystal's structure and ground state.", "The electrons with a U may settle in several states, and this is the lowest that a search found in this cell."]}, "run_times": {"this_property": ["r²SCAN+U single point with electric field gradients (12 atoms, 270 k-points, spin-polarised): 43 s on 16 vCPUs (Intel Xeon)."]}}